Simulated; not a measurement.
{"formula": "KIn(TeO3)2", "space_group": "Pnma", "property": "the gap, split-off energies, and Rashba and valley splittings of an insulator", "method": {"name": "a study of the band edges with spin–orbit coupling, starting from the crystal as relaxed in r²SCAN", "program": "dft", "settings": {"functional": "r2SCAN"}, "run_in": "r²SCAN with spin–orbit coupling", "as_run": ["The DFT code calculated the crystal again in r²SCAN with spin–orbit coupling, self-consistently and with no atom moved."], "in_general": "The DFT code finds the band edges self-consistently with spin–orbit coupling, on the ground state's structure. A Rashba or other linear coefficient is half the slope at which the spins' branches part, from where time reversal joins them. In r²SCAN, split-off energies lie typically 5% under the measurements in Carrier and Wei (arXiv:cond-mat/0403409). One giant Rashba splitting matches Sakano's photoemission (arXiv:1205.3005). The gaps are too narrow. The DFT code gives the levels and spins. Our own scripts take their differences and slopes, and take the crystal field out of a split-off energy by Hopfield's model."}, "notes": ["The DFT code calculated the crystal again in r²SCAN with spin–orbit coupling, self-consistently and with no atom moved.", "The crystal has an inversion, which with time reversal keeps every level twofold, so no band's spins are split."], "structure": {"cell": {"a": 13.387, "b": 5.852, "c": 8.313}, "sites": [["K", "4c", 0.129, 0.25, 0.0024], ["In", "4c", 0.4064, 0.25, 0.7891], ["Te", "4c", 0.1978, 0.25, 0.5122], ["Te", "4c", 0.4255, 0.25, 0.2137], ["O", "4c", 0.3363, 0.25, 0.5531], ["O", "4c", 0.4878, 0.25, 0.012], ["O", "8d", 0.0051, 0.5078, 0.8064], ["O", "8d", 0.2023, 0.005, 0.3676]], "relaxed_in": "r²SCAN", "starting_structure": "a measured one from the Crystallography Open Database"}, "values": {"band_gap_with_spin–orbit_coupling_in_r²SCAN_in_eV": 3.34, "split-off_energy_of_the_valence_edge_in_r²SCAN_in_eV": null, "spin_splitting_at_the_valence_edge_in_r²SCAN_in_meV": 0, "linear_coefficient_of_the_valence_edge's_spin_splitting_in_r²SCAN_in_eV_Å": 0, "share_of_Rashba's_pattern_in_the_valence_edge's_spins_in_r²SCAN_in_%": 0, "share_of_the_valence_edge's_spins_on_one_axis_in_r²SCAN_in_%": null, "overall_share_of_the_valence_edge's_spins_on_one_axis_in_r²SCAN_in_%": null, "split-off_energy_of_the_conduction_edge_in_r²SCAN_in_eV": null, "spin_splitting_at_the_conduction_edge_in_r²SCAN_in_meV": 0, "linear_coefficient_of_the_conduction_edge's_spin_splitting_in_r²SCAN_in_eV_Å": 0, "share_of_Rashba's_pattern_in_the_conduction_edge's_spins_in_r²SCAN_in_%": 0, "share_of_the_conduction_edge's_spins_on_one_axis_in_r²SCAN_in_%": null, "overall_share_of_the_conduction_edge's_spins_on_one_axis_in_r²SCAN_in_%": null, "valley_splitting_of_the_valence_edge_in_r²SCAN_in_meV": 0}, "notes_on_the_results": {"notes": ["Band gap with the coupling: 3.34 eV, direct, at Γ, against 3.35 eV without it.", "Without the coupling, neither edge is a threefold level that lies clear of the other bands, so no split-off energy is given."]}, "run_times": {"this_calculation": ["r²SCAN+SOC single point with band energies (40 atoms, 18 k-points, with a search for the band edges over many further k-points): 53 s on 16 vCPUs (AMD EPYC)."]}}